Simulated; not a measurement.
{"formula": "CsGaCl4", "space_group": "Pnma", "property": "surface energy and band edges", "of": {"face": "(1 0 1)", "termination": "Cs, with 2 Cl at 0.54 Å beneath it as cut"}, "method": {"name": "r²SCAN+rVV10 on a slab", "program": "dft"}, "notes": ["The cut parts a slightly buckled plane of atoms, and a face that ends in the whole plane can have very different values.", "The cut breaks 9.6 Cs–Cl (3.52 to 3.75 Å) bonds per nm², for the two new faces together.", "The slab is bare and stoichiometric. A learned potential (PET-OMat) chose its cut and starting positions, from which r²SCAN+rVV10 relaxed it.", "The remaining notes are on the crystal's structure and ground state.", "The gap of a halide in r²SCAN+rVV10 is typically 25 to 35% too narrow, by our tests."], "caution": "Some of these results are doubtful; see the notes after them.", "values": {"surface_energy_J_per_m2": null, "ionisation_energy_eV": null, "electron_affinity_eV": null}, "structure": {"cell": {"a": 11.607, "b": 7.006, "c": 9.259}, "sites": [["Cs", "4c", 0.1796, 0.25, 0.1707], ["Ga", "4c", 0.0741, 0.25, 0.6927], ["Cl", "4c", 0.2262, 0.25, 0.555], ["Cl", "4c", 0.4136, 0.25, 0.9283], ["Cl", "8d", 0.0835, 0.0002, 0.8334]], "relaxed_in": "r²SCAN+rVV10", "starting_structure": "a measured one from the Crystallography Open Database", "slab": {"atoms": 48, "thickness_A": 14.5, "surface_cell": {"a": 7.01, "b": 14.85, "gamma": 90.0}}}, "ground_state": {"method": "r²SCAN+rVV10", "program": "dft", "energy_above_hull_meV_per_atom": 0, "magnetic_order": "none"}, "notes_on_the_results": {"notes": ["More than 3.5 Å below the face, neighbouring atoms move 0.6 Å against each other as the slab relaxes, so it may no longer be a piece of this crystal. So its figures are unreliable, and none is given as a value."], "on_the_method": {"known_error": "None applies, since it gives no value."}}, "run_times": {"this_property": ["The learned potential PET-OMat, first guess at the structure, which DFT may not use (24 atoms): 12 s on 4 vCPUs (AMD EPYC).", "The learned potential PET-OMat, screening and relaxations of candidate slabs, 4 runs (at most 128 atoms): from 75 s (1 face) to 15 min (13 faces) on 16 vCPUs (AMD EPYC), summing to 23 min.", "r²SCAN+rVV10 relaxation in a fixed cell, 6 runs (6 k-points, cell with vacuum): from 19 s (24 atoms, 5 steps) to 75 s (72 atoms, 7 steps) on 16 vCPUs (AMD EPYC), summing to 4.3 min.", "r²SCAN+rVV10 single point, 6 runs (cell with vacuum): from 14 s (24 atoms, 9 k-points) to 32 s (72 atoms, 6 k-points) on 16 vCPUs (AMD EPYC), summing to 2.3 min.", "r²SCAN+rVV10 single point, 5 runs (24 atoms): from 18 s (18 k-points) to 36 s (9 k-points, cell with vacuum) on 4 vCPUs (AMD EPYC), summing to 2.0 min.", "r²SCAN+rVV10 single point with band energies, 2 runs (bands at 14 k-points, cell with vacuum): 70 s (48 atoms, 9 k-points) and 91 s (72 atoms, 6 k-points) on 16 vCPUs (AMD EPYC).", "r²SCAN+rVV10 single point with band energies, 2 runs (24 atoms, bands at 1 k-point): 16 s (8 k-points) and 19 s (12 k-points) on 4 vCPUs (AMD EPYC).", "HSE06 single point (24 atoms, 8 k-points): 16 s on 32 vCPUs (AMD EPYC).", "HSE06 single point, 2 runs (4 k-points, cell with vacuum): 33 s (24 atoms) and 1.7 min (48 atoms) on 16 vCPUs (AMD EPYC).", "Together these used 9.6 vCPU-hours.", "These runs were for 4 cuts of its faces together."]}}